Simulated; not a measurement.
{"formula": "Mn2P", "space_group": "Pnma", "property": "electric field gradients and quadrupole couplings", "method": {"name": "r²SCAN", "program": "dft", "known_error": "In our tests on 74 crystals, none a known magnet or with a U, 83 quadrupole couplings lay typically 10% from the measured ones, but small ones can be far off, and in four salts with nearly degenerate d orbitals Fe's Mössbauer splittings were mostly 1.6 to 3 times too large."}, "notes": ["The gradients are for atoms at rest. Vzz is the tensor's principal value of largest size. A coupling is the size of eQVzz/h, for the isotope's tabulated quadrupole moment Q (Stone, IAEA, INDC(NDS)-0833, 2021). A site's number counts its element's sites in the structure's order.", "The gradients are those of the magnetic state, whose order, uneven filling of the orbitals or slight distortion can give a site a gradient or an asymmetry that the structure's symmetry forbids. Where it makes a site's atoms differ, the largest is given. An NQR line leaves out the hyperfine field of that order, which would split it.", "The remaining notes are on the crystal's structure and ground state.", "r²SCAN can give a metal moments that are too large, or that the real one lacks, and can choose the wrong order.", "r²SCAN's large moments on Mn made several metals' volumes over 5% too large in our tests."], "caution": "Some of these results are doubtful; see the notes after them.", "values": {"sites": {"Mn1": {"Vzz_1e21_V_per_m2": -2.31, "asymmetry": 0.04, "Vzz_axis": "towards a neighbouring P", "isotope": "55Mn", "quadrupole_coupling_size_MHz": 18.4, "highest_NQR_line_MHz": 5.53}, "Mn2": {"Vzz_1e21_V_per_m2": -2.24, "asymmetry": 0.12, "Vzz_axis": "at 38° to its shortest bond (to P)", "isotope": "55Mn", "quadrupole_coupling_size_MHz": 17.9, "highest_NQR_line_MHz": 5.34}, "P": {"Vzz_1e21_V_per_m2": 2.89, "asymmetry": 0.69}}}, "structure": {"cell": {"a": 6.092, "b": 3.322, "c": 7.111}, "sites": [["Mn", "4c", 0.0369, 0.25, 0.1644], ["Mn", "4c", 0.139, 0.25, 0.5637], ["P", "4c", 0.2605, 0.25, 0.8643]], "relaxed_in": "r²SCAN", "starting_structure": "a calculated one from the Open Quantum Materials Database"}, "ground_state": {"method": "r²SCAN", "program": "dft", "energy_above_hull_meV_per_atom": 0, "magnetic_order": "ferromagnetic", "kind_of_order_is_decided_in_this_method": false}, "notes_on_the_results": {"notes": ["By Löwdin's projections, Mn1's d orbitals hold 5.81 electrons, and dxy + dx²−y² − (dxz + dyz)/2 − dz² is −0.09, with z along the axis of Vzz; Mn2's d orbitals hold 6.07 electrons, and dxy + dx²−y² − (dxz + dyz)/2 − dz² is −0.05, with z along the axis of Vzz. These counts move charge from anions to cations, so they compare only between sites with like neighbours, and to about 0.03 electron. A positive imbalance makes Vzz more positive, but uneven p orbitals, which aren't counted, often outweigh it.", "At P, a coarser mesh of k-points may change the gradient by up to a quarter, or by 0.04 × 10²¹ V/m² where it is small.", "The remaining notes are on the crystal's structure and ground state.", "The magnetic order is undecided, since the lowest states are too close to rank with confidence."]}, "run_times": {"this_property": ["r²SCAN single point with electric field gradients, 2 runs (12 atoms, spin-polarised): 39 s (600 k-points) and 67 s (1,344 k-points) on 16 vCPUs (AMD EPYC).", "r²SCAN single point (12 atoms, 600 k-points, spin-polarised): 44 s on 16 vCPUs (AMD EPYC).", "Together these used 40 vCPU-minutes."]}}